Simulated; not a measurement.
{"formula": "Zr2(PO4)3", "space_group": "R-3c", "property": "Bader charges", "method": {"name": "r²SCAN, with Bader's analysis of the density", "program": "our DFT code", "known_error": "In our tests on over 100 crystals, our DFT code's and VASP's mean charges of an element differed by 0.01 e in the median, and by about 0.3 e at most, in perchlorates, where our DFT code's match a calculation with all the electrons."}, "notes": ["A Bader charge is not an oxidation state: in a salt it's usually smaller, and in an alloy it also counts how the atoms share the space.", "Our own script averages the atoms' charges, and gives any maximum of the density on a bond between two like atoms of a non-metal or metalloid to those atoms.", "Electrons between the atoms, as in an electride, count as an atom's unless the density has a maximum there.", "The remaining notes are on the crystal's structure and ground state.", "r²SCAN can give a metal moments that are too large, or that the real one lacks, and can choose the wrong order."], "caution": "The crystal's structure or ground state is in some doubt; see the notes after the results.", "structure": {"cell": {"a": 8.957, "c": 22.931}, "sites": [["Zr", "12c", 0, 0, 0.1412], ["P", "18e", 0.2811, 0, 0.25], ["O", "36f", 0.0296, 0.1981, 0.1964], ["O", "36f", 0.0327, 0.2076, 0.9071]], "relaxed_in": "r²SCAN", "starting_structure": "a calculated one from the Materials Project"}, "values": {"mean_charges_e": {"Zr": 2.83, "P": 3.92, "O": -1.45}, "mean_basin_volumes_Å3": {"Zr": 10.0, "P": 2.8, "O": 17.3}}, "ground_state": {"method": "r²SCAN", "program": "our DFT code", "energy_above_hull_meV_per_atom": 61, "magnetic_order": "ferromagnetic", "kind_of_order_is_decided_in_this_method": false}, "notes_on_the_results": {"notes": ["The basins leave out 11% of the cell, where the density is under 0.001 electrons per bohr³.", "The remaining notes are on the crystal's structure and ground state.", "The magnetic order is undecided, since the lowest states are too close to rank with confidence.", "The ground state's Fermi level lies about 0.1 eV below a gap of about 5.2 eV, with 2 holes between them for every 34 atoms. The crystal's carriers and moments are those of holes in its anions' p bands. A functional without exact exchange spreads such holes too far, and so can a hybrid on the same symmetric structure. A real crystal would probably trap them, on single anions or in bonds between two, and not be a magnetic metal."]}, "run_times": {"this_property": ["Our DFT code, r²SCAN single point with Bader charges (34 atoms, 6×6×6 k-mesh, spin-polarised): 80 s on 16 vCPUs (AMD EPYC)."]}}